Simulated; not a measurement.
{"material": "amorphous Mg₀.₅Zr₀.₅O₀.₉₁N₀.₃₉ on GaN", "family": "amorphous insulators on GaN and silicon carbide", "design": {"channel": "GaN", "host": "Zr", "guest": "Mg", "share": 0.5, "nitrogen": 0.3}, "what": "one cell of amorphous Mg₀.₅Zr₀.₅O₀.₉₁N₀.₃₉", "formula": "Mg25Zr25N20O45", "method": "Quenched from the melt with the learned potential PET-MAD, which also gave the vibrations, and relaxed with its cell in r²SCAN (our DFT code). The gap with vibrations is from one snapshot, so its difference from the gap at rest is noisy. A gap is at Γ. It passes over one filled level for every 20 anions, and up to as many empty ones that are spread over fewer than ten atoms. The optical permittivity is from r²SCAN in VASP.", "check_against_measurements": {"summary": "Barriers for holes were compared with 18 photoemission values from three groups, mostly of simple oxides on GaN. A change of insulator within one group's values was 0.63 eV off, against 1.03 eV for predicting no change, but among the metal oxides alone it was hardly better than predicting no change. Barriers for electrons failed the same check (1.6 eV off, no better than no change), and oxynitrides, the interface's own dipole and the other properties are unchecked.", "properties": {"barrier for holes": {"bar": "missed, with an error in a change of 0.63 eV, where 0.5 was allowed and predicting no change gives 1.03", "least_change_taken_as_resolved": "0.65 eV"}}, "failed": {"barrier for electrons": "an error in a change of 1.63 eV, against a bar of 0.50 and 1.60 for predicting no change"}}, "known_limit": "Against 12 measured cases on GaN and SiC, ten of this method's conduction edges were within about 0.8 eV, as often high as low. MgO's was about 3 eV too low, and that of an oxide of Al and Ti 1.5 eV too high. So a change in the barrier for electrons between insulators was no better than predicting none.", "caveats": ["By our own rule, a cell is partly crystallised if its cations' strongest Bragg peak is over half a perfect crystal's. Glassy ones have 0.15 to 0.4 of it, and some lie between.", "The hybrid's gaps of these glasses can miss those of real films by about 2 eV either way. Silica's is 9.9 eV against a measured 8.9 (Afanas'ev and Stesmans, 2000), and MgO's barriers on GaN are 2.3 eV for holes and 0.1 for electrons, against a measured 1.2 and 2.8 (Supardan and colleagues, 2019)."], "quench_ps": 13.8, "partly_crystallised": false, "density_g_cm3": 4.259, "optical_permittivity_zz": 4.45, "gap_ev": {"r2scan": 3.145, "hse06": 3.897, "dielectric_dependent_pbe0": 4.427, "dielectric_dependent_pbe0_with_vibrations": 4.312}, "cations": {"Mg": {"anions_around": 4.28, "median_bond_angstrom": 2.046}, "Zr": {"anions_around": 5.52, "median_bond_angstrom": 2.121}}, "largest_force_left_ev_angstrom": 0.024, "structure_from_learned_potential": {"lattice_angstrom": [[11.476, 0.0, 0.0], [0.0, 11.476, 0.0], [0.0, 0.0, 11.476]], "sites_fractional": [["N", 0.9867, 0.6971, 0.3064], ["O", 0.4178, 0.7241, 0.4982], ["Zr", 0.5248, 0.8686, 0.5405], ["N", 0.5945, 0.5414, 0.3532], ["Mg", 0.9268, 0.0858, 0.6851], ["Mg", 0.7928, 0.8597, 0.6329], ["Mg", 0.9556, 0.0155, 0.4057], ["Mg", 0.1265, 0.2434, 0.4134], ["N", 0.4097, 0.4735, 0.4927], ["Zr", 0.2652, 0.9879, 0.3602], ["O", 0.5888, 0.4983, 0.0891], ["Mg", 0.4891, 0.3649, 0.1542], ["Zr", 0.9051, 0.3174, 0.6193], ["O", 0.1187, 0.0726, 0.3866], ["Mg", 0.7548, 0.8994, 0.3268], ["Zr", 0.2587, 0.1804, 0.1213], ["Mg", 0.1775, 0.1971, 0.7108], ["O", 0.8646, 0.3633, 0.9981], ["O", 0.3118, 0.8244, 0.9323], ["Mg", 0.0915, 0.8828, 0.6935], ["O", 0.0635, 0.7576, 0.5846], ["Mg", 0.8475, 0.2264, 0.8739], ["O", 0.2835, 0.5573, 0.9493], ["Mg", 0.4428, 0.2083, 0.9002], ["O", 0.4979, 0.2956, 0.3184], ["O", 0.0818, 0.1722, 0.0549], ["Mg", 0.7595, 0.2596, 0.0995], ["Zr", 0.1559, 0.7347, 0.2713], ["O", 0.7506, 0.3448, 0.5078], ["O", 0.3758, 0.4972, 0.1951], ["N", 0.8271, 0.4433, 0.2691], ["O", 0.4799, 0.896, 0.7463], ["O", 0.9948, 0.9469, 0.9733], ["Mg", 0.1029, 0.068, 0.9124], ["O", 0.3609, 0.2946, 0.0406], ["O", 0.7068, 0.5554, 0.8386], ["N", 0.9872, 0.3568, 0.449], ["O", 0.9276, 0.927, 0.7294], ["O", 0.854, 0.8893, 0.4712], ["Mg", 0.5669, 0.5037, 0.9156], ["Zr", 0.6965, 0.5614, 0.2188], ["Zr", 0.74, 0.5961, 0.6681], ["Zr", 0.0163, 0.6093, 0.68], ["Zr", 0.5661, 0.3891, 0.4594], ["N", 0.0025, 0.2229, 0.7639], ["O", 0.9013, 0.9398, 0.2359], ["O", 0.9285, 0.4652, 0.7507], ["N", 0.7114, 0.8811, 0.8935], ["Zr", 0.4222, 0.6007, 0.3578], ["O", 0.2237, 0.3573, 0.7759], ["Zr", 0.6534, 0.0039, 0.019], ["Mg", 0.9418, 0.7503, 0.4642], ["Zr", 0.275, 0.4259, 0.6107], ["O", 0.6512, 0.9907, 0.2056], ["N", 0.3676, 0.0712, 0.2192], ["O", 0.1139, 0.6558, 0.8245], ["O", 0.691, 0.1558, 0.376], ["O", 0.5068, 0.8915, 0.0668], ["Zr", 0.3382, 0.9254, 0.0838], ["Mg", 0.5709, 0.8296, 0.2179], ["O", 0.3666, 0.1324, 0.7503], ["Zr", 0.9606, 0.5166, 0.363], ["O", 0.1604, 0.0255, 0.7536], ["Mg", 0.6167, 0.9993, 0.7762], ["O", 0.2552, 0.8184, 0.703], ["O", 0.8829, 0.596, 0.534], ["N", 0.2449, 0.2542, 0.5491], ["O", 0.3478, 0.5944, 0.6856], ["Zr", 0.8449, 0.2714, 0.3658], ["O", 0.2148, 0.6785, 0.1125], ["N", 0.2841, 0.0558, 0.9747], ["N", 0.4023, 0.0026, 0.4839], ["Zr", 0.3919, 0.1556, 0.5768], ["Mg", 0.0965, 0.6053, 0.0019], ["O", 0.2099, 0.8996, 0.2063], ["O", 0.5955, 0.2177, 0.1267], ["Mg", 0.2239, 0.4561, 0.2647], ["O", 0.7253, 0.7389, 0.2144], ["N", 0.76, 0.2232, 0.7174], ["O", 0.8679, 0.7132, 0.7396], ["Zr", 0.386, 0.6303, 0.0777], ["Mg", 0.4957, 0.6033, 0.6051], ["Mg", 0.0576, 0.3736, 0.8317], ["Zr", 0.006, 0.3443, 0.1236], ["Mg", 0.2767, 0.3958, 0.9303], ["Mg", 0.8502, 0.5299, 0.9245], ["Mg", 0.5849, 0.7653, 0.8306], ["N", 0.8026, 0.11, 0.0073], ["N", 0.6319, 0.7305, 0.643], ["N", 0.1429, 0.5365, 0.5819], ["Zr", 0.325, 0.9633, 0.8067], ["Mg", 0.6064, 0.3318, 0.7231], ["O", 0.6636, 0.983, 0.6142], ["N", 0.9074, 0.2129, 0.2082], ["Zr", 0.548, 0.1306, 0.2677], ["N", 0.8908, 0.149, 0.518], ["N", 0.2351, 0.6085, 0.3696], ["O", 0.1839, 0.2882, 0.2451], ["O", 0.6112, 0.4792, 0.6293], ["N", 0.9202, 0.6817, 0.0018], ["Mg", 0.8931, 0.7581, 0.1667], ["Zr", 0.9355, 0.0584, 0.1095], ["O", 0.0638, 0.4821, 0.2165], ["O", 0.4778, 0.6563, 0.9155], ["O", 0.103, 0.419, 0.9873], ["Zr", 0.8838, 0.8244, 0.89], ["O", 0.5567, 0.0873, 0.9043], ["O", 0.502, 0.3611, 0.8532], ["Zr", 0.7019, 0.1508, 0.5607], ["Zr", 0.2342, 0.6945, 0.5357], ["Zr", 0.2933, 0.6824, 0.8233], ["O", 0.204, 0.8335, 0.4215], ["O", 0.4307, 0.7296, 0.2184], ["O", 0.5991, 0.8611, 0.3907], ["N", 0.5423, 0.2416, 0.5771]]}, "structure_after_r2scan": {"lattice_angstrom": [[11.54, 0.166, -0.252], [0.166, 11.574, 0.16], [-0.252, 0.16, 11.36]], "sites_fractional": [["N", 0.9812, 0.6957, 0.3024], ["O", 0.4145, 0.7269, 0.4938], ["Zr", 0.5259, 0.8654, 0.5389], ["N", 0.5843, 0.5348, 0.3562], ["Mg", 0.9795, 0.0686, 0.6846], ["Mg", 0.8019, 0.8657, 0.639], ["Mg", 0.9665, 0.018, 0.4168], ["Mg", 0.1282, 0.2487, 0.4067], ["N", 0.4055, 0.4747, 0.4968], ["Zr", 0.2636, 0.9845, 0.3572], ["O", 0.5597, 0.5026, 0.0851], ["Mg", 0.4808, 0.3633, 0.1591], ["Zr", 0.9074, 0.3014, 0.6295], ["O", 0.1237, 0.0795, 0.3828], ["Mg", 0.7497, 0.9527, 0.3472], ["Zr", 0.2616, 0.1805, 0.1158], ["Mg", 0.1884, 0.1999, 0.7159], ["O", 0.869, 0.3587, 0.9936], ["O", 0.3071, 0.8317, 0.9282], ["Mg", 0.0945, 0.8532, 0.7158], ["O", 0.06, 0.7584, 0.5799], ["Mg", 0.8547, 0.2168, 0.8757], ["O", 0.2811, 0.5632, 0.9444], ["Mg", 0.4409, 0.2126, 0.8958], ["O", 0.494, 0.286, 0.3263], ["O", 0.0822, 0.1692, 0.0576], ["Mg", 0.763, 0.2587, 0.0954], ["Zr", 0.1466, 0.7397, 0.2616], ["O", 0.7387, 0.329, 0.4953], ["O", 0.37, 0.495, 0.2011], ["N", 0.8178, 0.4475, 0.2738], ["O", 0.4785, 0.8976, 0.7487], ["O", 0.9966, 0.9446, 0.9858], ["Mg", 0.1025, 0.0629, 0.9166], ["O", 0.363, 0.2945, 0.0389], ["O", 0.7055, 0.5602, 0.8431], ["N", 0.9824, 0.3537, 0.451], ["O", 0.9358, 0.9207, 0.7408], ["O", 0.8574, 0.8991, 0.4816], ["Mg", 0.5636, 0.5045, 0.9092], ["Zr", 0.6779, 0.5524, 0.2183], ["Zr", 0.7375, 0.5996, 0.6695], ["Zr", 0.0119, 0.6096, 0.6737], ["Zr", 0.5602, 0.3857, 0.4637], ["N", 0.0117, 0.2166, 0.7725], ["O", 0.9018, 0.9657, 0.2589], ["O", 0.9354, 0.4677, 0.7544], ["N", 0.7156, 0.8795, 0.8954], ["Zr", 0.4153, 0.6037, 0.3591], ["O", 0.2229, 0.3582, 0.7788], ["Zr", 0.6587, 0.0027, 0.0167], ["Mg", 0.9338, 0.757, 0.455], ["Zr", 0.2726, 0.4284, 0.6119], ["O", 0.6509, 0.9911, 0.2003], ["N", 0.3721, 0.0696, 0.2168], ["O", 0.1146, 0.6835, 0.8125], ["O", 0.6975, 0.1245, 0.3823], ["O", 0.5104, 0.8943, 0.0614], ["Zr", 0.344, 0.9272, 0.0802], ["Mg", 0.5807, 0.8273, 0.218], ["O", 0.3585, 0.1334, 0.7436], ["Zr", 0.9537, 0.5179, 0.3662], ["O", 0.1493, 0.0181, 0.7464], ["Mg", 0.6111, 0.9954, 0.776], ["O", 0.2624, 0.8206, 0.6926], ["O", 0.878, 0.6019, 0.5315], ["N", 0.2438, 0.2626, 0.5481], ["O", 0.3434, 0.5958, 0.6828], ["Zr", 0.8468, 0.2749, 0.3662], ["O", 0.2134, 0.6701, 0.1151], ["N", 0.2846, 0.0622, 0.9681], ["N", 0.3963, 0.0016, 0.4884], ["Zr", 0.3912, 0.1587, 0.569], ["Mg", 0.103, 0.6101, 0.9901], ["O", 0.2162, 0.8993, 0.1985], ["O", 0.6014, 0.2305, 0.1355], ["Mg", 0.217, 0.4652, 0.2591], ["O", 0.7148, 0.7179, 0.1943], ["N", 0.7644, 0.2366, 0.719], ["O", 0.8636, 0.7154, 0.7362], ["Zr", 0.3901, 0.6233, 0.0789], ["Mg", 0.4918, 0.5998, 0.6072], ["Mg", 0.0589, 0.3681, 0.8375], ["Zr", 0.0133, 0.3401, 0.1254], ["Mg", 0.2735, 0.4029, 0.9338], ["Mg", 0.8569, 0.5243, 0.9204], ["Mg", 0.59, 0.7625, 0.8335], ["N", 0.8037, 0.1081, 0.0117], ["N", 0.6205, 0.7278, 0.6466], ["N", 0.1377, 0.5395, 0.5759], ["Zr", 0.3234, 0.9642, 0.7982], ["Mg", 0.6096, 0.3304, 0.7256], ["O", 0.6648, 0.9812, 0.6186], ["N", 0.9107, 0.2198, 0.2097], ["Zr", 0.551, 0.1296, 0.2662], ["N", 0.9004, 0.1459, 0.5324], ["N", 0.2323, 0.616, 0.3648], ["O", 0.1842, 0.2932, 0.2357], ["O", 0.6174, 0.477, 0.6281], ["N", 0.9273, 0.6733, 0.9947], ["Mg", 0.8786, 0.7205, 0.1574], ["Zr", 0.9415, 0.0601, 0.1199], ["O", 0.052, 0.477, 0.2237], ["O", 0.4736, 0.6589, 0.9077], ["O", 0.1071, 0.4226, 0.9895], ["Zr", 0.8889, 0.8241, 0.8944], ["O", 0.5602, 0.0925, 0.8995], ["O", 0.5029, 0.3629, 0.8478], ["Zr", 0.7079, 0.1487, 0.5684], ["Zr", 0.2281, 0.6976, 0.5328], ["Zr", 0.3028, 0.6891, 0.8199], ["O", 0.1914, 0.8369, 0.4148], ["O", 0.4386, 0.727, 0.2108], ["O", 0.6042, 0.866, 0.3916], ["N", 0.5444, 0.2342, 0.584]]}, "run_times": ["r²SCAN and HSE06 on the channel's crystal in our DFT code (4 atoms): 11 s on 16 vCPUs (Intel Xeon).", "melt, quench and vibrations of the glass with PET-MAD, 6 runs (115 atoms): 2,137 to 2,238 s each on 4 vCPUs (AMD EPYC).", "r²SCAN relaxation of the glass in our DFT code, 6 runs (115 atoms): 210 to 1,038 s each on 16 vCPUs (AMD EPYC, Intel Xeon).", "levels of the glass in our DFT code, once with HSE06 and twice with dielectric-dependent PBE0, 6 runs (115 atoms): 276 to 487 s each on 16 vCPUs (AMD EPYC, Intel Xeon).", "melt and quench of the insulator on the channel with PET-MAD, 10 runs (296 atoms): 733 to 1,721 s each on 16 vCPUs (AMD EPYC, Intel Xeon).", "r²SCAN relaxation of the stack in our DFT code, 10 runs (386 atoms): 341 to 924 s each on 16 vCPUs (AMD EPYC, Intel Xeon)."]}